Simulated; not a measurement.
{"formula": "NaRu(PO4)2", "space_group": "R-3", "property": "relaxed structure and formation energy", "method": {"name": "r²SCAN", "program": "dft", "known_error": "On oxides and halides in our tests, it missed measured formation enthalpies by 0.07 eV per atom and volumes by 1% on average. Its competing phases and elements may have used any of our builds. Put on one zero, their energies agreed within 0.13 meV per atom in nine of ten, but about one magnetic run in fifty ended in another state."}, "notes": ["The hull is built from a list of measured and predicted phases of these elements, in the same method. Most of those were relaxed by a learned potential and then loosely by DFT, which in a few left the potential's cell as it was.", "In our tests the cohesive energies of 22 transition metals missed by 0.4 eV per atom on average, and a compound carries its elements' errors in proportion.", "A label such as O1 counts that element's sites, in the structure's order.", "The formation energy is relative to bcc Na, hcp Ru, black P (measured enthalpies usually start from red P or else from white P, which lies higher) and O₂ molecules.", "Our list of phases has no other structure of this formula, so none was compared.", "Its gap is called direct or indirect in the zone of the magnetic cell, which is twice as large as the crystal's primitive cell and folds its bands.", "The calculation leaves out spin–orbit coupling, which is strong on Ru, and can change or remove the moments, and with them the order and any gap.", "r²SCAN can choose the wrong magnetic order, or give one to a crystal that really has none."], "caution": "Some of these results are doubtful; see the notes after them.", "values": {"formation_energy_eV_per_atom": -1.921, "energy_above_hull_meV_per_atom": 53, "cohesive_energy_eV_per_atom": 4.99, "band_gap_eV": 0.9, "gap_is_direct": false, "least_direct_gap_eV": 1.0, "density_g_per_cm3": 3.43, "volume_Å3_per_atom": 12.65, "magnetic_order": "antiferromagnetic", "kind_of_order_is_decided_in_this_method": true, "net_moment_μB_per_formula_unit": 0.0, "dimensions_of_bonding": 3, "is_polar": false, "nearest_neighbours_Å": {"P–O": 1.48, "Ru–O": 1.93, "Na–O": 2.83}, "neighbours": {"Na": "12 O (6 at 2.83 and 6 at 3.27 Å)", "Ru": "6 O at 1.93 Å [RuO₆ octahedron]", "P": "4 O (1 at 1.48 and 3 at 1.56 Å)", "O1": "1 P at 1.48 Å and 3 Na at 2.83 Å", "O2": "1 P at 1.56 Å, 1 Ru at 1.93 Å (P–O–Ru 135°) and 1 Na at 3.27 Å"}, "shortest_distances_of_other_pairs_Å": {"Na–P": 3.51}, "lowest_mixture_of_other_formulas": [{"formula": "RuO(PO4)", "space_group": "C2/c", "share_of_atoms": 0.583, "formation_energy_eV_per_atom": -1.666, "structure_is_from": "our own calculations"}, {"formula": "NaPO3", "space_group": "P-1", "share_of_atoms": 0.417, "formation_energy_eV_per_atom": -2.407, "structure_is_from": "the Materials Project"}], "energy_above_that_mixture_meV_per_atom": 53}, "structure": {"cell": {"a": 4.735, "c": 23.452}, "sites": [["Na", "3a", 0, 0, 0], ["Ru", "3b", 0, 0, 0.5], ["P", "6c", 0, 0, 0.2397], ["O", "6c", 0, 0, 0.3029], ["O", "18f", 0.015, 0.374, 0.8818]], "relaxed_in": "r²SCAN", "before_relaxation": {"source": "a calculated one, made by putting other elements into a structure from the Materials Project or the Crystallography Open Database and relaxing it with the learned potential PET-OMat", "space_group": "R-3", "cell": {"a": 4.779, "c": 24.636}, "sites": [["Na", "3a", 0, 0, 0], ["Ru", "3b", 0, 0, 0.5], ["P", "6c", 0, 0, 0.2369], ["O", "6c", 0, 0, 0.2979], ["O", "18f", 0.0142, 0.3749, 0.8803]]}}, "notes_on_the_results": {"notes": ["DFT reaches this structure both by itself and after a learned potential has taken the relaxation's first steps. No distortion of lower symmetry was looked for, except any that an order of spins or orbitals brings, so the crystal may be unstable against one.", "Through its 12 O, Na shares edges with 6 Na and 6 P, and corners with 6 Ru. Through its 6 O, Ru shares corners with 6 Na and 6 P. Through its 4 O, P shares edges with 3 Na, and corners with 3 Ru.", "A non-collinear magnetic order, of which none was calculated, is likely to be lower.", "Without a U, the gap in r²SCAN of a compound with moments on an open d shell can be several times too narrow."]}, "run_times": {"relaxation_and_ground_state": ["r²SCAN single point, 7 runs (12 atoms): from 6 s (81 k-points, light settings) to 19 s (128 k-points, spin-polarised, light settings) on 4 vCPUs (Intel Xeon), summing to 94 s.", "r²SCAN single point, 5 runs (spin-polarised): from 4 s (12 atoms, 256 k-points) to 11 s (24 atoms, 64 k-points, light settings) on 16 vCPUs, summing to 40 s.", "r²SCAN relaxation, 5 runs (spin-polarised): from 7 s (12 atoms, 64 k-points, 7 steps) to 26 s (24 atoms, 72 k-points, 7 steps) on 16 vCPUs, summing to 73 s.", "r²SCAN single point with band energies, 2 runs (24 atoms, 128 k-points, spin-polarised): 20 s (bands at 51 k-points) and 2.2 min (bands at 247 k-points) on 16 vCPUs.", "Together these used 77 vCPU-minutes."]}}